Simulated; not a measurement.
{"formula": "Ca2AlRhO6", "space_group": "C2/m", "property": "magnetocrystalline anisotropy and orbital moments", "method": {"name": "r²SCAN with spin–orbit coupling, by second variation with a local stand-in for r²SCAN's exchange–correlation kernel in the spins' response", "program": "dft", "known_error": "On 20 ferromagnetic metals in our tests, given their measured structures and orders, it had the measured easy direction for 15 and the anisotropy constant within a factor of two for 10, but another order can reverse its sign."}, "notes": ["These values belong to the calculated collinear order, which may well not be the real one, and another order would have others.", "The finest k-mesh has 2,744 points, with 69 empty bands and a smearing of 0.1 eV.", "An element's sites are numbered as they come in the structure.", "The remaining notes are on the crystal's structure and ground state.", "Without a U, r²SCAN can turn an insulating oxide or halide with moments into a metal.", "r²SCAN can give a metal moments that are too large, or that the real one lacks, and can choose the wrong order."], "caution": "The crystal's structure or ground state is in some doubt; see the notes after the results.", "values": {"anisotropy_constant_MJ_per_m3": null}, "structure": {"cell": {"a": 9.208, "b": 5.317, "c": 5.376, "beta": 125.7}, "sites": [["Ca", "4i", 0.2507, 0, 0.7602], ["Al", "2a", 0, 0, 0], ["Rh", "2d", 0, 0.5, 0.5], ["O", "4i", 0.2455, 0, 0.3264], ["O", "8j", 0.0439, 0.246, 0.7981]], "relaxed_in": "r²SCAN", "starting_structure": "a calculated one from the Alexandria database"}, "ground_state": {"method": "r²SCAN", "program": "dft", "energy_above_hull_meV_per_atom": 36, "magnetic_order": "ferromagnetic"}, "notes_on_the_results": {"notes": ["None of the figures below is given as a value, since it is an oxide or a halide that comes out as a metal, which is often false and then spoils the anisotropy.", "Spin–orbit coupling is added to the collinear state by second variation. In r²SCAN the spin moments within atomic spheres are Rh 0.85, O1 0.15, O2 0.15 μB. The net spin moment gives μ₀M = 0.22 T.", "The easiest direction comes out as [0.56 0 1]. Spins along b cost 0.066 meV per magnetic atom more, and along [−0.69 0 1], the hardest, 0.917. The barrier between the first two is K = 0.100 MJ/m³, to within about 0.074 from the k-points and their smearing.", "Orbital moments within atomic spheres, in second variation, with the spins along [0.56 0 1] and then along b, and positive where parallel to the atom's spin: Rh 0.086 and 0.078; O1 0.010 and 0.004; O2 0.006 and 0.007 μB.", "The remaining notes are on the crystal's structure and ground state.", "The ground state leaves out spin–orbit coupling, which is strong on Rh, and can change or remove the moments, and with them the order and any gap."]}, "run_times": {"this_property": ["r²SCAN single point with force-theorem magnetic anisotropy, 2 runs (10 atoms, 7×7×7 k-mesh, spin-polarised): 57 s and 2.5 min (14×14×14 k-mesh for the non-self-consistent bands) on 16 vCPUs (Intel Xeon).", "pymatgen, Ewald sums of magnetic dipoles: 2 s on 4 vCPUs (Intel Xeon).", "Together these used 56 vCPU-minutes."]}}